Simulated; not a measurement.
{"material": "amorphous SiO₂/largely crystalline HfO₂ with an oxide layer of Ba, at 10.9×10¹⁴ cations/cm²", "family": "thinner and thicker dipole layers between amorphous silica and largely crystalline hafnia", "design": {"dopant": "Ba", "codopant": null, "share": 50, "cations": 12}, "added_cations_1e14_per_cm2": {"Ba": 10.88}, "method": "Learned potentials made this structure. NEP89 quenched the two films, and PET-MAD relaxed them, and then, with every mass set to 25 u, melted the middle of the stack at 5000 K, held it at 3200 K for 4.5 ps, cooled it to 1400 K in 9 ps and then to 100 K, and relaxed it. r²SCAN at 500 eV (PAW, Γ point, dipole correction) then relaxed it for up to 12 steps, towards 0.12 eV/Å. Atoms tagged 0 stayed where the potentials put them, and those tagged 2 moved as one body. The undoped stacks' and crystalline oxides' values were calculated beforehand in the DFT code, with the same PAW files. A threshold shift is the vacuum step of a blank, which is the same stack with a layer of HfO₂, less this stack's. The blank's layer has as many cations as this one. What HSE06 adds to the blank is taken from a blank with eight. No cell was tested for whether bonds still join the silica to the hafnia.", "check_against_measurements": "At this dose the method failed its check. With La, Al and Y, mean shifts from the blank were 0.37 V off, where predicting no shift gives 0.29, though the three came out in the measured order. From the stack with no layer, which wasn't the check's zero, they were 0.20 V off. The measured values were interpolated or scaled from other doses, and the other elements and quantities are unchecked at this one. No measured shift was compared for Ba.", "limits": "There is no silicon channel, gate metal or fixed charge, and the layer was put at the interface by hand. The potentials have no explicit long-range electrostatics. PET-MAD's energies favour large dipoles more than r²SCAN's do, so it probably exaggerates differences between layers. The slab's free faces can set its gap. The melt's height is fixed by an assumed volume for each oxide, which the added thickness mostly repeats.", "note": "This is one small glass. Its step scatters from glass to glass by 0.6 to 1.2 V, depending on the layer, so only the mean of many is a prediction. A state's shares are as the DFT code divides it among the atoms, and another division would give other shares.", "zero_of_the_shifts": "The blank only adds HfO₂ to HfO₂, which should shift nothing, yet its vacuum step lies 0.41 ± 0.05 V from that of the stack with no layer, for an unknown cause. So the zero of these shifts is unsure by about that much, and those from the blank were mostly more negative than the measured ones.", "threshold_shift_of_all_cells_V": {"mean": -1.905, "standard_error": 0.092, "cells": 128, "mean_from_the_stack_with_no_layer": -1.495}, "r2SCAN": {"vacuum_step_hafnia_less_silica_eV": 1.212, "slab_gap_eV": 2.909, "highest_filled_state_shares": {"O": 0.95, "Si": 0.0, "Hf": 0.05, "Ba": 0.0}, "lowest_empty_state_shares": {"O": 0.7, "Si": 0.17, "Hf": 0.0, "Ba": 0.13}, "threshold_shift_V": -2.569, "largest_force_left_eV_per_angstrom": 0.076, "dopants": {"Ba": {"effective_coordination_number": 6.06, "oxygen_bond_angstrom": 2.749, "share_of_its_oxygens_on_Si": 0.4, "share_of_its_oxygens_on_Hf": 0.73}}, "Si_O_Si_bridges": 40, "oxygens_on_one_Si": 16, "O_O_bonds": 0}, "structure_from_the_learned_potentials": {"cell_angstrom": [10.5, 10.5, 31.0], "elements": "O Si O Si O O O Si Si Si Si O O O O O O O Si O O O O O O O O Si Si O O O Si Si Si Si O O O O O Si O Si Si O O Si O O O Si Si Si O O Si O O O O O O O O O O Si Si O O Si O O O O Hf O Hf O Hf O O O O O O O Hf O O O O Hf O Hf Hf Hf Hf Hf O O O O O O O O Hf Hf O O O O O O O O Hf Hf O O Hf O Hf O O Hf O Hf O Hf O O Hf O Hf O Hf Hf O Hf O O Ba O Ba O O Ba O O Ba Ba O O Ba O O Ba O Ba Ba Ba O Ba O Ba", "tags": "111000110111011110001100110111010010110011110001111000000001000001000001122112111111121221121221221122221211112111222112122222222112112122121122111111111111111111111111", "positions_angstrom": [[5.522, 6.511, 11.614], [2.616, 6.618, 16.841], [6.248, 2.631, 9.664], [8.991, 2.382, 6.265], [5.299, 9.043, 7.165], [9.316, 6.219, 5.179], [5.258, 1.62, 13.874], [9.157, 2.275, 11.191], [4.609, 7.704, 7.747], [0.386, 6.787, 12.198], [1.444, 0.994, 11.988], [2.405, 1.308, 10.654], [9.418, 9.768, 7.527], [6.601, 0.308, 15.672], [6.983, 5.656, 9.677], [2.252, 1.613, 13.207], [4.284, 5.12, 9.596], [3.86, 3.095, 8.053], [1.38, 1.75, 6.624], [6.755, 5.609, 5.172], [10.411, 1.517, 11.956], [4.946, 7.614, 9.337], [10.026, 8.776, 5.178], [5.055, 3.831, 5.913], [1.172, 6.939, 13.574], [8.4, 1.213, 10.149], [8.08, 2.36, 7.619], [5.446, 6.201, 10.061], [0.318, 4.597, 10.177], [3.336, 3.375, 15.465], [10.437, 7.407, 7.377], [1.207, 9.855, 11.91], [5.292, 5.45, 5.845], [2.692, 6.386, 6.196], [2.472, 0.571, 9.192], [8.342, 5.941, 8.805], [5.775, 4.56, 14.704], [9.788, 5.659, 9.472], [0.071, 2.704, 6.538], [8.96, 0.892, 5.561], [1.81, 4.336, 9.563], [5.763, 0.077, 14.286], [0.425, 5.169, 11.713], [1.002, 8.939, 10.57], [9.948, 10.167, 6.029], [8.339, 5.241, 7.364], [8.464, 3.611, 5.346], [7.309, 1.732, 8.944], [8.248, 3.002, 12.271], [9.403, 7.387, 12.147], [1.827, 9.596, 9.365], [4.161, 2.634, 6.531], [5.199, 0.071, 7.679], [8.218, 5.172, 5.745], [0.951, 0.298, 6.026], [2.693, 2.35, 5.859], [10.4, 7.28, 5.746], [2.547, 5.174, 7.289], [3.906, 0.121, 8.658], [10.025, 8.851, 9.874], [8.208, 7.57, 8.646], [5.4, 6.366, 7.212], [3.919, 6.022, 5.162], [6.625, 0.3, 8.387], [1.715, 1.569, 8.188], [3.783, 6.011, 15.737], [4.995, 1.237, 6.553], [9.597, 8.398, 8.377], [3.162, 4.442, 8.617], [3.12, 7.67, 7.09], [1.366, 6.71, 5.345], [4.173, 4.647, 14.807], [8.283, 6.256, 21.775], [1.75, 9.582, 25.834], [1.75, 6.084, 25.838], [4.424, 9.419, 18.263], [9.591, 5.508, 16.716], [1.748, 2.582, 25.834], [2.601, 10.114, 17.484], [0.372, 6.012, 22.11], [9.112, 8.959, 18.728], [2.574, 8.206, 16.457], [0.284, 8.026, 19.99], [9.234, 7.475, 17.353], [0.198, 2.834, 22.095], [4.155, 4.334, 23.824], [7.339, 9.516, 18.064], [9.404, 4.34, 23.823], [2.9, 7.833, 25.409], [5.883, 9.436, 22.099], [4.125, 1.095, 16.908], [9.408, 7.832, 23.825], [0.18, 9.523, 22.137], [2.897, 0.832, 25.407], [6.675, 0.835, 24.021], [9.815, 7.704, 21.688], [0.314, 9.582, 24.304], [5.565, 6.084, 24.309], [6.691, 7.588, 21.662], [9.543, 4.368, 21.596], [9.401, 0.839, 23.822], [1.43, 4.334, 24.02], [9.441, 9.586, 25.772], [9.439, 2.587, 25.774], [7.794, 3.454, 21.048], [9.442, 6.084, 25.78], [7.208, 2.125, 17.934], [6.212, 4.749, 19.45], [3.405, 1.334, 15.024], [5.593, 4.214, 21.304], [6.679, 4.335, 24.018], [9.641, 0.197, 19.739], [5.433, 7.706, 20.143], [1.812, 0.429, 15.805], [4.151, 0.834, 23.824], [7.002, 6.084, 25.837], [4.192, 9.585, 25.782], [6.496, 9.746, 13.134], [4.708, 9.594, 20.299], [8.146, 0.834, 25.406], [3.736, 4.139, 20.722], [4.192, 6.082, 25.777], [8.151, 7.833, 25.408], [1.434, 7.833, 24.018], [2.897, 4.332, 25.408], [6.998, 2.586, 25.835], [6.682, 7.832, 24.02], [5.561, 2.585, 24.308], [7.0, 9.583, 25.835], [5.992, 0.472, 17.759], [3.508, 4.88, 13.35], [5.562, 9.583, 24.309], [5.51, 6.035, 22.205], [9.73, 4.412, 19.529], [0.312, 2.584, 24.305], [10.206, 3.591, 16.604], [8.149, 4.334, 25.408], [1.426, 0.833, 24.017], [7.828, 3.756, 18.931], [0.314, 6.085, 24.308], [5.502, 2.492, 22.237], [0.958, 9.999, 20.154], [4.156, 7.84, 23.827], [4.188, 2.584, 25.776], [2.863, 6.548, 21.003], [5.619, 0.756, 19.767], [7.674, 5.489, 12.884], [2.857, 9.467, 20.917], [8.217, 8.516, 20.595], [0.16, 8.581, 15.424], [0.693, 9.504, 18.037], [1.18, 5.938, 16.482], [7.514, 9.108, 11.082], [4.816, 2.967, 11.725], [4.26, 9.952, 14.573], [9.987, 3.232, 10.153], [0.989, 4.168, 14.233], [9.223, 5.602, 14.835], [7.758, 4.912, 17.298], [3.695, 7.594, 13.354], [1.408, 7.455, 11.02], [7.6, 2.831, 15.43], [7.858, 0.864, 21.555], [5.817, 6.762, 17.769], [3.133, 6.222, 18.298], [2.929, 2.005, 21.792], [2.155, 0.861, 19.129], [1.626, 3.391, 18.238]]}, "structure_after_r2SCAN": {"cell_angstrom": [10.5, 10.5, 31.0], "elements": "O Si O Si O O O Si Si Si Si O O O O O O O Si O O O O O O O O Si Si O O O Si Si Si Si O O O O O Si O Si Si O O Si O O O Si Si Si O O Si O O O O O O O O O O Si Si O O Si O O O O Hf O Hf O Hf O O O O O O O Hf O O O O Hf O Hf Hf Hf Hf Hf O O O O O O O O Hf Hf O O O O O O O O Hf Hf O O Hf O Hf O O Hf O Hf O Hf O O Hf O Hf O Hf Hf O Hf O O Ba O Ba O O Ba O O Ba Ba O O Ba O O Ba O Ba Ba Ba O Ba O Ba", "tags": "111000110111011110001100110111010010110011110001111000000001000001000001122112111111121221121221221122221211112111222112122222222112112122121122111111111111111111111111", "positions_angstrom": [[5.54, 6.374, 11.622], [2.673, 5.961, 16.799], [6.323, 2.608, 9.69], [8.991, 2.382, 6.265], [5.299, 9.043, 7.165], [9.316, 6.219, 5.179], [5.365, 1.01, 13.845], [9.207, 2.146, 11.144], [4.609, 7.704, 7.747], [0.43, 6.597, 12.152], [1.482, 0.802, 11.99], [2.413, 1.195, 10.663], [9.418, 9.768, 7.527], [6.651, -0.396, 15.635], [6.976, 5.646, 9.636], [2.296, 1.251, 13.265], [4.269, 5.116, 9.576], [3.86, 3.095, 8.053], [1.38, 1.75, 6.624], [6.755, 5.609, 5.172], [10.487, 1.438, 11.924], [4.95, 7.581, 9.339], [10.026, 8.776, 5.178], [5.055, 3.831, 5.913], [1.257, 6.655, 13.501], [8.456, 1.096, 10.089], [8.08, 2.36, 7.619], [5.443, 6.15, 10.067], [0.297, 4.498, 10.12], [3.476, 2.787, 15.455], [10.437, 7.407, 7.377], [1.2, 9.691, 11.864], [5.292, 5.45, 5.845], [2.692, 6.386, 6.196], [2.451, 0.522, 9.181], [8.342, 5.941, 8.805], [5.868, 3.973, 14.586], [9.779, 5.599, 9.451], [0.071, 2.704, 6.538], [8.96, 0.892, 5.561], [1.785, 4.285, 9.5], [5.79, -0.539, 14.274], [0.418, 4.995, 11.664], [1.038, 8.8, 10.527], [9.948, 10.167, 6.029], [8.339, 5.241, 7.364], [8.464, 3.611, 5.346], [7.351, 1.692, 8.949], [8.251, 2.791, 12.231], [9.452, 7.21, 12.162], [1.824, 9.526, 9.316], [4.161, 2.634, 6.531], [5.199, 0.071, 7.679], [8.218, 5.172, 5.745], [0.951, 0.298, 6.026], [2.693, 2.35, 5.859], [10.4, 7.28, 5.746], [2.547, 5.174, 7.289], [3.906, 0.121, 8.658], [10.043, 8.783, 9.87], [8.208, 7.57, 8.646], [5.4, 6.366, 7.212], [3.919, 6.022, 5.162], [6.625, 0.3, 8.387], [1.715, 1.569, 8.188], [3.902, 5.39, 15.727], [4.995, 1.237, 6.553], [9.597, 8.398, 8.377], [3.162, 4.442, 8.617], [3.12, 7.67, 7.09], [1.366, 6.71, 5.345], [4.268, 4.063, 14.781], [8.222, 5.191, 21.624], [1.652, 8.465, 25.71], [1.653, 4.967, 25.715], [4.469, 8.612, 18.144], [9.686, 4.726, 16.664], [1.65, 1.464, 25.711], [2.655, 9.381, 17.464], [0.317, 4.925, 21.984], [9.044, 8.039, 18.714], [2.657, 7.53, 16.344], [0.234, 7.016, 19.862], [9.242, 6.641, 17.283], [0.093, 1.719, 21.972], [4.057, 3.217, 23.701], [7.321, 8.61, 17.946], [9.306, 3.222, 23.7], [2.803, 6.715, 25.286], [5.832, 8.372, 21.997], [4.175, 0.423, 16.923], [9.31, 6.714, 23.702], [0.16, 8.42, 22.018], [2.799, -0.285, 25.284], [6.578, -0.283, 23.898], [9.771, 6.624, 21.554], [0.217, 8.465, 24.181], [5.468, 4.966, 24.186], [6.631, 6.513, 21.574], [9.504, 3.299, 21.499], [9.303, -0.279, 23.698], [1.332, 3.217, 23.896], [9.343, 8.469, 25.649], [9.341, 1.469, 25.651], [7.726, 2.454, 20.91], [9.345, 4.966, 25.657], [7.288, 1.25, 17.833], [6.166, 3.789, 19.297], [3.432, 0.744, 15.07], [5.511, 3.143, 21.125], [6.582, 3.218, 23.895], [9.638, -0.792, 19.68], [5.401, 6.729, 20.03], [1.864, -0.199, 15.816], [4.053, -0.284, 23.701], [6.904, 4.966, 25.714], [4.094, 8.468, 25.659], [6.49, 9.045, 13.166], [4.738, 8.626, 20.202], [8.049, -0.283, 25.283], [3.647, 3.119, 20.511], [4.094, 4.964, 25.654], [8.053, 6.716, 25.285], [1.337, 6.716, 23.895], [2.799, 3.214, 25.285], [6.901, 1.468, 25.712], [6.584, 6.715, 23.897], [5.464, 1.468, 24.185], [6.903, 8.465, 25.712], [6.031, -0.364, 17.719], [3.589, 4.344, 13.332], [5.465, 8.465, 24.186], [5.434, 4.945, 22.052], [9.759, 3.415, 19.444], [0.214, 1.467, 24.182], [10.428, 2.891, 16.364], [8.051, 3.217, 25.284], [1.328, -0.284, 23.894], [7.841, 2.855, 18.849], [0.216, 4.968, 24.185], [5.414, 1.439, 22.089], [0.964, 8.98, 20.074], [4.059, 6.722, 23.704], [4.091, 1.466, 25.653], [2.862, 5.621, 21.04], [5.708, -0.206, 19.72], [7.705, 5.276, 12.982], [2.876, 8.459, 20.784], [8.151, 7.471, 20.491], [0.149, 7.938, 15.488], [0.794, 8.594, 17.992], [1.248, 5.308, 16.378], [7.563, 8.893, 11.095], [5.022, 2.669, 11.89], [4.262, 9.408, 14.55], [9.973, 3.129, 10.082], [1.063, 3.696, 14.121], [9.319, 5.012, 14.787], [7.874, 4.029, 17.203], [3.77, 7.106, 13.525], [1.398, 7.294, 10.933], [7.678, 2.119, 15.344], [7.825, -0.131, 21.49], [5.906, 5.882, 17.698], [3.155, 5.505, 18.245], [2.817, 1.019, 21.732], [2.159, -0.018, 19.144], [1.858, 2.628, 18.201]]}, "run_times": ["melt and quench of 2 cells with the learned potential PET-MAD, 64 runs (168 atoms): 2,013 to 5,289 s each on 4 vCPUs (AMD EPYC, Intel Xeon).", "r²SCAN relaxation, 127 runs (168 atoms): 137 to 1,746 s each on 16 vCPUs (AMD EPYC, Intel Xeon).", "HSE06 single point, 4 runs (168 atoms): 495 to 1,125 s each on 16 vCPUs (AMD EPYC, Intel Xeon).", "r²SCAN relaxation (168 atoms): 643 s on 16 vCPUs (AMD EPYC)."]}